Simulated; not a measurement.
{"series": "Knocking atoms off fluorinated monoclinic HfO₂(001), with 7.6 bridging F per nm², along the normal", "what_changes": "the kicked atoms", "about": "These values are gathered from the members' own records, and the series may have further members that aren't given here. A pair of members is compared in the methods that have both. The methods disagree on it if two put it in opposite orders, each by more than any stated margin, and it's otherwise too close to tell if one is within that margin. Signs are counted likewise. A percentage is null where the mean size is within the margin. Agreement between methods doesn't show that they're right.", "quantities": [{"quantity": "the least kick that takes it off, in eV", "methods_and_checks": ["Molecular dynamics in r²SCAN in VASP, on few k-points, with each threshold found to within 3%. Where surfaces are compared, each has one site, chosen for its few bonds to the host, and beside a foreign atom if any is. It needn't be the easiest site. A group's atoms all get the same velocity, and the threshold for a recoil of just one of them could be quite different. A sample was searched again in other functionals. Three thresholds in r²SCAN were checked against electron-beam damage. A threshold's largest part is the energy to free an atom, which was checked by 24 elements' cohesive energies, without zero-point or spin–orbit terms. In r²SCAN those are a mean of 0.36 eV (6%) off, and the differences between elements 0.51 eV (25%), of which 94% have the right sign. The three thresholds meet the marks that were set beforehand, and those differences miss theirs, of 20%. Neither check has a surface of this sort, so it's unchecked."], "members": [{"member": "F from atom 100, with 2 bonds to Hf", "note": "Its own record lists doubts.", "r²SCAN": 8.29}, {"member": "Hf from atom 88, with 6 bonds to F and O", "note": "HfF₂O leaves. Its own record lists doubts.", "r²SCAN": 16.9}, {"member": "HfF from atom 88, with 6 bonds to F, Hf and O", "note": "HfF₂O leaves. Its own record lists doubts.", "r²SCAN": 14.0}, {"member": "HfF₂ from atom 88, with 6 bonds to Hf and O", "note": "HfF₂O leaves. Its own record lists doubts.", "r²SCAN": 15.2}, {"member": "O from atom 80, with 3 bonds to Hf", "r²SCAN": 11.8}, {"member": "O from atom 98, with 2 bonds to Hf", "r²SCAN": 10.4}]}, {"quantity": "the frozen removal energy, in eV", "methods_and_checks": ["In VASP, on few k-points. The energy to take the kicked atoms far away with every atom frozen, theirs and the slab's, as single points on the r²SCAN structure. The slab and the free atoms are each neutral, and each the lowest that a few starting spins led to. The other methods start from r²SCAN's electronic states, and only rVV10 has long-range dispersion. Nothing relaxes, so it's more than a desorption energy. It can't be measured."], "members": [{"member": "F from atom 100, with 2 bonds to Hf", "note": "Its own record lists doubts.", "r²SCAN": 7.33, "r²SCAN+rVV10": 7.41, "PBEsol": 7.58, "RPBE": 6.78, "HSE06": 7.09}, {"member": "Hf from atom 88, with 6 bonds to F and O", "note": "Its own record lists doubts.", "r²SCAN": 25.41, "r²SCAN+rVV10": 25.73, "PBEsol": 25.34, "RPBE": 22.88, "HSE06": 25.63}, {"member": "HfF from atom 88, with 6 bonds to F, Hf and O", "note": "Its own record lists doubts.", "r²SCAN": 20.68, "r²SCAN+rVV10": 21.08, "PBEsol": 20.73, "RPBE": 18.03, "HSE06": 20.53}, {"member": "HfF₂ from atom 88, with 6 bonds to Hf and O", "note": "Its own record lists doubts.", "r²SCAN": 17.64, "r²SCAN+rVV10": 18.12, "PBEsol": 17.31, "RPBE": 14.77, "HSE06": 17.38}, {"member": "O from atom 80, with 3 bonds to Hf", "r²SCAN": 9.98, "r²SCAN+rVV10": 10.08, "PBEsol": 10.21, "RPBE": 9.16, "HSE06": 9.6}, {"member": "O from atom 98, with 2 bonds to Hf", "r²SCAN": 9.79, "r²SCAN+rVV10": 9.86, "PBEsol": 10.14, "RPBE": 9.17, "HSE06": 9.47}], "agreement": {"margin": 0.1, "all methods": {"on_each_member's_sign": {"agree": 6, "disagree": 0}, "on_each_pair's_order": {"agree": 14, "disagree": 0, "too_close_to_tell": 1}}, "r²SCAN+rVV10 against r²SCAN": {"on_each_member's_sign": {"agree": 6, "disagree": 0}, "on_each_pair's_order": {"agree": 15, "disagree": 0}, "mean_difference": 0.242, "mean_absolute_difference_as_percent_of_the_mean_size": 1.6, "mean_absolute_difference_in_changes_between_members_as_percent_of_their_mean_size": 2.5}, "PBEsol against r²SCAN": {"on_each_member's_sign": {"agree": 6, "disagree": 0}, "on_each_pair's_order": {"agree": 14, "disagree": 0, "too_close_to_tell": 1}, "mean_difference": 0.08, "mean_absolute_difference_as_percent_of_the_mean_size": 1.4, "mean_absolute_difference_in_changes_between_members_as_percent_of_their_mean_size": 3.5}, "RPBE against r²SCAN": {"on_each_member's_sign": {"agree": 6, "disagree": 0}, "on_each_pair's_order": {"agree": 14, "disagree": 0, "too_close_to_tell": 1}, "mean_difference": -1.67, "mean_absolute_difference_as_percent_of_the_mean_size": 11.1, "mean_absolute_difference_in_changes_between_members_as_percent_of_their_mean_size": 14.8}, "HSE06 against r²SCAN": {"on_each_member's_sign": {"agree": 6, "disagree": 0}, "on_each_pair's_order": {"agree": 15, "disagree": 0}, "mean_difference": -0.188, "mean_absolute_difference_as_percent_of_the_mean_size": 1.7, "mean_absolute_difference_in_changes_between_members_as_percent_of_their_mean_size": 2.7}}}]}